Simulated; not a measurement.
{"formula": "EuO", "space_group": "Fm-3m", "property": "sound speeds, the Debye temperature, and rough estimates of the thermal conductivity", "method": {"name": "Christoffel's equation for sound, starting from the crystal as relaxed in optB88-vdW", "program": "VASP 6.6.1", "run_in": "optB88-vdW", "by_quantity": ["Debye temperature, longitudinal speed of sound, transverse speed of sound: optB88-vdW, from the elastic constants"], "in_general": "The elastic constants, from strained cells in the ground state's own method, give the speeds and the Debye temperature. Cahill's model gives the conductivity of a glass, and Slack's formula a rough one for the crystal, with no scattering calculated and the anharmonicity guessed from Poisson's ratio. In our test on 51 measured crystals, with r²SCAN's elastic constants, Slack's was typically off by a factor of 2.6, either way. The ground state's own program gives the stresses. Our own scripts fit the elastic constants to them, and apply the published formulas.", "caveats": ["The ground state's runs didn't search the filling of the open d or f shell, so a state of lower energy, perhaps with a gap, may have been missed."]}, "values": {"longitudinal_sound_speed_of_a_polycrystal_in_km/s": 4.71, "shear_sound_speed_of_a_polycrystal_in_km/s": 2.75, "Debye_mean_of_the_sound_speeds_in_km/s": 3.03, "highest_sound_speed_in_any_direction_in_km/s": 5.02, "lowest_sound_speed_in_any_direction_in_km/s": 2.51, "acoustic_impedance_of_a_polycrystal_in_MRayl": 41.0, "Debye_temperature_from_the_elastic_constants_in_K": 358, "least_lattice_thermal_conductivity_at_300_K_by_Cahill's_model_in_W/(m_K)": 0.82, "lattice_thermal_conductivity_at_300_K_by_Slack's_formula_in_W/(m_K)": null}, "structure": {"cell": {"a": 5.04}, "sites": [["Eu", "4a", 0, 0, 0], ["O", "4b", 0.5, 0.5, 0.5]], "relaxed_in": "optB88-vdW", "starting_structure": "a measured one from the Crystallography Open Database"}, "notes_on_the_results": {"notes": ["Sound, from the elastic constants by VASP's optB88-vdW: in a polycrystal 4.71 km/s lengthwise and 2.75 in shear, from a bulk modulus of 105 GPa, a shear modulus of 65.8 GPa and a density of 8.71 g/cm³. Its acoustic impedance is 41.0 MRayl.", "The three waves' speeds in km/s are 5.02, 2.51 and 2.51 along a. Over all directions they range from 2.51 to 5.02.", "Debye temperature: 358 K, from a mean speed of 3.03 km/s, which is over the single crystal's directions and weights the slowest waves most.", "Cahill's model gives 0.82 W/(m K) at 300 K for the conductivity that its lattice would have as a glass, which is roughly the least that it could have.", "In optB88-vdW it is a metal, whose electrons carry and scatter heat, so Slack's estimate is left out."]}, "run_times": {"this_calculation": ["The learned potential PET-OMat, finite-difference Hessian to precondition DFT's relaxation, 3 runs (2 atoms): 1 s each on 4 vCPUs (AMD EPYC), summing to 3 s.", "VASP, optB88-vdW relaxation in a fixed cell for the elastic constants, 3 runs (2 atoms, 23×23×23 k-mesh, spin-polarised, 1 step): 64 s to 7.1 min each on 16 vCPUs (AMD EPYC), summing to 14 min.", "Together these used 3.7 vCPU-hours."]}}